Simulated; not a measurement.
{"fragment": "C2H2", "formula": "C2H2", "face": "δ-Ni₂Si(100)", "about": "Part of a network of reactions for the thermal atomic layer deposition of Ni2Si on itself. The slab was cut from the crystal at rev-vdW-DF2's lattice (a = 5.016, b = 3.715, c = 7.040 Å), and is 6.9 Å thick, with its lowest 44% of atoms held and Ni outermost. In rev-vdW-DF2 it had the lowest surface energy, by only 1 to 3%, of 57 endings of 9 low-index faces that aren't polar, each in its smallest cell, at chemical potentials midway between those of the film's equilibria with its two neighbouring solids. In rev-vdW-DF2's tests of this slab with Cl, CO and an adatom, a finer k-mesh than the energies' moved an energy of adsorption by up to 0.007 eV (0.5%), a wider cell (where the site was the same) by 0.009 eV (0.7%), and more held layers by 0.07 eV (5.0%), where the percentages are of those energies' mean size. The film is taken to be this form of the crystal, though it may grow in another, or be amorphous.", "method": "Plane-wave PAW DFT. rev-vdW-DF2 made the structures and vibrations, from starts that learned potentials proposed, and r²SCAN+rVV10, optB88-vdW and RPBE are single points on those structures. optB88-vdW is close kin to rev-vdW-DF2, so their agreement shows little, and RPBE has no dispersion, so it binds large fragments too weakly. A star marks what is adsorbed. Each fragment is alone in its cell on a clean face, where a film that grows is crowded and rough. Energies are electronic, with no zero-point energy unless they say so. The slab is Ni48Si24, with its lowest 32 atoms held, in a cell of 1.05 nm² by 22.5 Å, with a dipole correction. Its k-mesh is 2×2 shifted for structures and 3×3 for energies, which are extrapolated from a Gaussian smearing of 0.2 eV. Each energy had a search for lower electronic states. rev-vdW-DF2's also tested for a magnet, and the other methods have spin only where it found one. Free molecules and solids were relaxed in rev-vdW-DF2 too, in cells and meshes of their own, and each method has one cutoff for them and the slab. Atoms count as bonded within 1.22 times the sum of their covalent radii plus 0.1 Å, and hollows of different stacking aren't told apart. Wavenumbers are with the slab held still, so by the reduced mass the stretch of a bond to one of its atoms is too low, by up to about half where that atom is much the lighter.", "search": "The learned potential PET-MAD relaxed 40 starts, which were made by docking it at random sites. It then tried 16 changes to the lowest. Another learned potential relaxed 96 more starts. DFT relaxed 5 of the proposed structures.", "known_errors": ["Against 9 binding energies of H, O and small molecules on Ru, Rh and Ir, derived from measurements, the mean absolute error was 0.33 eV (29% of the mean size) in rev-vdW-DF2, 0.49 (43%) in r²SCAN+rVV10, 0.33 (29%) in optB88-vdW and 0.29 (25%) in RPBE. In rev-vdW-DF2, all of them were too strong. RPBE's error is mostly that of NH₃ and two alkanes, which it binds too weakly or not at all. In rev-vdW-DF2, 7 differences between them of over 0.2 eV (0.61 on average) were 25% off, and 100% had the right sign. So rev-vdW-DF2 missed our pass mark (0.2 eV and 25%, with differences under 50% off and 85% right in sign). Trends between faces are barely tested. No measured case had a halogen, a precursor or a large ligand, or was on Mo or a compound.", "A random 75 early fragments were searched again, about three times as hard and from another seed. In rev-vdW-DF2 that found a state over 0.1 eV lower (3% of a mean formation energy) in 6 of them, by at most 0.8 eV. The larger ones among them had had about 50 to 65 starts on PET-MAD, where later ones have 112."], "adsorption_energy_eV": {"reaction": "C2H2(g) → C2H2*", "rev-vdW-DF2": -2.09, "r²SCAN+rVV10": -2.37, "optB88-vdW": -1.97, "RPBE": -1.43, "range": "0.94 eV, 48% of their mean size (0.40 eV without RPBE)", "signs": "agree"}, "formation_energy_eV": {"reaction": "2 CH4(g) → C2H2* + 3 H2(g)", "rev-vdW-DF2": 2.42, "r²SCAN+rVV10": 2.54, "optB88-vdW": 2.46, "RPBE": 3.11, "range": "0.69 eV, 26% of their mean size (0.12 eV without RPBE)", "signs": "agree"}, "desorption": {"about": "Whole, by detailed balance with an ideal gas, assuming that every collision sticks with no barrier, on 15 sites a nm². It may react sooner. The adsorbate's atoms vibrate harmonically on a rigid slab, with imaginary modes and those under 50 cm⁻¹ raised to that, which understates the entropy of what is loosely bound.", "°C": [200, 300, 400], "rev-vdW-DF2_zero_point_change_on_adsorbing_eV": 0.09, "free_energy_of_adsorption_at_10_Pa_eV": {"rev-vdW-DF2": [-0.81, -0.55, -0.29], "r²SCAN+rVV10": [-1.09, -0.83, -0.57], "optB88-vdW": [-0.69, -0.42, -0.16], "RPBE": [-0.15, 0.12, 0.38]}, "log10_rate_constant_per_s": {"rev-vdW-DF2": [-4.4, -0.6, 2.0], "r²SCAN+rVV10": [-7.4, -3.1, -0.1], "optB88-vdW": [-3.1, 0.4, 2.9], "RPBE": [2.6, 5.2, 6.9], "range": [10.0, 8.3, 7.0], "range_without_RPBE": [4.3, 3.5, 3.0]}}, "in_rev-vdW-DF2": {"bonded": "C to 2 Ni and 1 Si (×2)", "bonds_to_the_slab_Å": {"C1–Si(s)": [1.99], "C1–Ni(s)": [2.04, 2.04], "C3–Si(s)": [1.99], "C3–Ni(s)": [2.04, 2.04]}, "own_bonds_Å": {"C1–H2": 1.1, "C1–C3": 1.41, "C3–H4": 1.1}, "bader_charge_e": -1.33, "bader_charges_e": {"C1": -0.74, "H2": 0.07, "C3": -0.74, "H4": 0.07}, "work_function_eV": {"clean": 4.95, "with_it": 4.6}, "d_band_centre_of_the_bonded_atoms_when_clean_eV": -1.48, "largest_move_of_a_slab_atom_Å": 0.24, "wavenumbers_cm-1": "292 334 349 446 568 750 855 954 1121 1183 3018 3032", "poses_and_their_eV_above_it_on_the_structures_mesh": [["C to 2 Ni and 1 Si (×2)", 0.0], ["C to 1 Ni and 1 Si; C to 2 Ni", 0.08], ["C to 3 Ni; C to 2 Ni and 1 Si", 0.09], ["C to 2 Ni (×2)", 0.22]], "structure_Å": "C1 0.00 0.00 1.03; H2 -0.23 0.58 1.92; C3 1.02 -0.97 1.03; H4 1.62 -1.17 1.92; Si(s) -1.05 0.56 -0.56; Ni(s) 1.27 0.32 -0.54; Ni(s) -0.66 -1.73 0.18; Si(s) 1.64 -1.98 -0.56"}, "run_times": ["a search for a fragment's poses with the learned potential PET-MAD (76 atoms): 128 s on 16 vCPUs (AMD EPYC).", "relaxations with a learned potential, and not DFT (76 atoms): 19 s on one shared H100.", "rev-vdW-DF2 relaxation of a slab, 6 runs (72 to 76 atoms): 23 to 70 s each on 16 vCPUs (AMD EPYC).", "rev-vdW-DF2 single point on a slab, with a search for lower electronic states, 4 runs (72 to 76 atoms): 21 to 346 s each on 16 vCPUs (AMD EPYC).", "r²SCAN+rVV10 single point on a slab, with a search for lower electronic states, 2 runs (72 to 76 atoms): 89 to 277 s each on 16 vCPUs (AMD EPYC).", "optB88-vdW single point on a slab, with a search for lower electronic states, 2 runs (72 to 76 atoms): 32 to 53 s each on 16 vCPUs (AMD EPYC).", "RPBE single point on a slab, with a search for lower electronic states, 2 runs (72 to 76 atoms): 26 to 30 s each on 16 vCPUs (AMD EPYC).", "rev-vdW-DF2 force constants of an adsorbate by finite differences in the DFT code (76 atoms): 288 s on 16 vCPUs (AMD EPYC)."]}